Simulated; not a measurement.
{"formula": "MoF3", "space_group": "R-3c", "property": "Bader charges", "method": {"name": "r²SCAN+U (U = 2.7 eV on Mo), with Bader's analysis of the density", "program": "our DFT code", "known_error": "In our tests on over 100 crystals, our DFT code's and VASP's mean charges of an element differed by 0.01 e in the median, and by about 0.3 e at most, in perchlorates, where our DFT code's match a calculation with all the electrons."}, "notes": ["A Bader charge is not an oxidation state: in a salt it's usually smaller, and in an alloy it also counts how the atoms share the space.", "Our own script averages the atoms' charges, and gives any maximum of the density on a bond between two like atoms of a non-metal or metalloid to those atoms.", "The remaining notes are on the crystal's structure and ground state.", "The gap in r²SCAN+U may be too narrow, but a U on Mo or W can also open a gap in a crystal that is really a metal.", "r²SCAN+U can choose the wrong magnetic order, or give one to a crystal that really has none."], "values": {"mean_charges_e": {"Mo": 2.22, "F": -0.74}, "mean_basin_volumes_Å3": {"Mo": 12.8, "F": 14.7}}, "structure": {"cell": {"a": 5.187, "c": 14.612}, "sites": [["Mo", "6b", 0, 0, 0], ["F", "18e", 0.3591, 0, 0.25]], "relaxed_in": "r²SCAN+U (U = 2.7 eV on Mo)", "starting_structure": "a measured one from the Crystallography Open Database"}, "ground_state": {"method": "r²SCAN+U", "program": "our DFT code", "energy_above_hull_meV_per_atom": 0, "magnetic_order": "antiferromagnetic"}, "run_times": {"this_property": ["Our DFT code, r²SCAN+U single point with Bader charges (8 atoms, 7×7×7 k-mesh, spin-polarised): 20 s on 4 vCPUs (AMD EPYC)."]}}